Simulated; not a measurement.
{"formula": "LiAu3", "space_group": "Pm-3m", "property": "Seebeck coefficient against doping and temperature", "of": {"carriers": "holes"}, "method": {"name": "Boltzmann equation at a constant relaxation time, on r²SCAN's bands with spin–orbit coupling", "program": "The DFT code and BoltzTraP2 26.3.1", "known_error": "In our tests on six undoped semimetals at 300 K, it had the wrong sign in four, and missed the measured coefficients by 9 to 177 μV/K. In later tests with the DFT code on ScAs and WSi₂, whose bands overlap by over 1 eV, it had the right signs, and missed their small coefficients by up to 7 μV/K. Our only test on a doped crystal whose bands overlap by over 0.1 eV in r²SCAN was Cu₃SbSe₄, which is really a semiconductor, and there it missed measured coefficients by up to 340 μV/K."}, "notes": ["Each mass is that of one parabolic band with as many holes and the same conductivity or Seebeck coefficient. Those are of the holes alone, and count the undoped crystal's own among them.", "While one sign of carrier conducts, the coefficient depends on how the relaxation time changes with energy, and not on its length. The second set of values has scattering in proportion to the density of states, which in doped crystals missed measurements by more, nearly always falling short, and sometimes had the wrong sign. Among undoped semimetals it had the measured sign in CoSi, NbP, NbAs, TaAs and ScAs, but on r²SCAN's bands not in Fe₂VAl.", "Doping only moves the Fermi level in the static crystal's bands, which is crude at 10²¹ per cm³. Phonon drag and polarons are left out, and whether the crystal can be so doped or so heated isn't calculated."], "caution": "Some of these results are doubtful; see the notes after them.", "structure": {"cell": {"a": 4.024}, "sites": [["Li", "1a", 0, 0, 0], ["Au", "3c", 0, 0.5, 0.5]], "relaxed_in": "r²SCAN", "starting_structure": "a measured one from the Crystallography Open Database"}, "values": {"seebeck_coefficient_microvolt_per_K": null}, "ground_state": {"method": "r²SCAN", "program": "dft", "energy_above_hull_meV_per_atom": 0, "magnetic_order": "none"}, "notes_on_the_results": {"notes": ["The interpolation misses further points by about 18 meV, which is more than our check allows. So the figures are only a guide, and aren't counted as this crystal's values.", "The undoped crystal's own electrons and holes change the coefficient by 10 μV/K or more up to 10²¹ per cm³ at 300 K, up to 10²¹ at 600 K and up to 10²¹ at 900 K, and the second set's often at heavier doping and lower temperature too. Those values, of which some even have their sign reversed, hang on the overlap, and on giving electrons and holes the same relaxation time. r²SCAN can close a real gap.", "The bands have an overlap of 1.97 eV, against an overlap of 1.96 eV without spin–orbit coupling. A narrow gap or an overlap can change much with the method, and these results with it.", "Within 0.3 eV of their top, the valence bands have maxima at a point near k = (0.07, 0.07, 0.07) (8 valleys), at a point near k = (0.1, 0.1, 0.1) (8 valleys), at a point near k = (0.15, 0.15, 0.15) (8 valleys, 0.01 eV lower) and at Γ (one valley, 0.06 eV lower). Here k is in the reciprocal axes of the conventional cell. Valleys with a barrier of under 15 meV between them count as one.", "BoltzTraP2 interpolated the bands from 695 k-points that symmetry leaves distinct, and misses further points in and around the overlap by about 18 meV.", "If the real crystal has a gap, even HSE06 may leave it too narrow or closed, since the structure was relaxed without one, which can move the bonds that set it.", "The undoped values hang on the overlap, and the coefficient above all on the assumption that electrons and holes have the same relaxation time. At 600 and 900 K the two sets disagree even in its sign, so the bands alone don't settle it.", "No doping that was calculated gives the coefficient the carriers' own sign, so they have no power factor."]}, "run_times": {"this_property": ["r²SCAN+SOC single point with band energies (4 atoms, 864 k-points, bands at 35 k-points): 11 s on 4 vCPUs (AMD EPYC).", "r²SCAN+SOC single point with band energies, 3 runs (4 atoms, 864 k-points): from 9 s (bands at 250 k-points) to 12 s (bands at 258 k-points) on 16 vCPUs (AMD EPYC), summing to 31 s.", "BoltzTraP2, band interpolation and Boltzmann transport (4 atoms, 7 bands, 695 irreducible k-points): 40 s on 4 vCPUs (AMD EPYC).", "BoltzTraP2, band interpolation and search for valleys (4 atoms, 7 bands, 695 irreducible k-points): 36 s on 4 vCPUs (AMD EPYC).", "Together these used 14 vCPU-minutes."]}}